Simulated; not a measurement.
{"formula": "CaYAgTe3", "space_group": "P2_1/m", "property": "relaxed structure and formation energy", "method": {"name": "r²SCAN+rVV10", "program": "dft", "known_error": "On compounds with a large volume per atom in our tests, it missed measured formation enthalpies by 0.06 eV per atom and volumes by 1.7% on average. Its competing phases and elements may have used one too. Put on one zero, their energies agreed within 0.13 meV per atom in nine of ten, but about one magnetic run in fifty ended in another state."}, "notes": ["A learned potential took the relaxation's first steps, and DFT finished it. No distortion of lower symmetry was looked for, except any that an order of spins or orbitals brings, so the crystal may be unstable against one.", "The values with spin–orbit coupling rest on a further run, with no atom moved. All the others leave it out.", "The hull is built from a list of measured and predicted phases of these elements, in the same method. Most of those were relaxed by a learned potential and then loosely by DFT, which in a few left the potential's cell as it was.", "In our tests the cohesive energies of 22 transition metals missed by 0.4 eV per atom on average, and a compound carries its elements' errors in proportion.", "A label such as Te1 counts that element's sites, in the structure's order.", "The formation energy is relative to fcc Ag, fcc Ca, hcp Y (ferromagnetic in r²SCAN+rVV10, unlike the real metal; the moments lower that metal by about 40 meV per Y atom) and trigonal Te.", "Our list of phases has no other structure of this formula, so none was compared.", "r²SCAN+rVV10 puts Cu's and Ag's filled d levels too high, so such a compound's gap is typically 0.6 to 1.1 eV too narrow, and can close.", "With spin–orbit coupling a gap in r²SCAN+rVV10 is usually too narrow, so it needn't be nearer the real one than the gap without."], "values": {"formation_energy_eV_per_atom": -1.359, "energy_above_hull_meV_per_atom": 6, "cohesive_energy_eV_per_atom": 4.23, "band_gap_eV": 0.8, "gap_is_direct": false, "least_direct_gap_eV": 0.9, "density_g_per_cm3": 5.77, "volume_Å3_per_atom": 29.73, "magnetic_order": "none", "formation_energy_with_spin_orbit_eV_per_atom": -1.351, "band_gap_with_spin_orbit_eV": 0.66, "least_direct_gap_with_spin_orbit_eV": 0.8, "dimensions_of_bonding": 3, "is_polar": false, "nearest_neighbours_Å": {"Ag–Te": 2.79, "Y–Te": 3.06, "Ca–Te": 3.22}, "neighbours": {"Ag": "4 Te (1 at 2.79, 2 at 2.87 and 1 at 2.98 Å), 2 Ag at 2.88 Å, 1 Ca at 3.53 Å and 2 Y at 3.54 Å", "Ca": "6 Te (2 at 3.22 and 4 at 3.24 Å) and 1 Ag at 3.53 Å [CaTe₆ trigonal prism]", "Y": "6 Te (3 at 3.06, 2 at 3.07 and 1 at 3.14 Å) and 2 Ag at 3.54 Å [YTe₆ octahedron, angles 85 to 100°]", "Te1": "1 Ag at 2.79 Å, 2 Y at 3.06 Å and 2 Ca at 3.24 Å", "Te2": "3 Y (2 at 3.07 and 1 at 3.14 Å) and 2 Ca at 3.22 Å", "Te3": "3 Ag (2 at 2.87 and 1 at 2.98 Å), 1 Y at 3.06 Å and 2 Ca at 3.24 Å"}, "lowest_mixture_of_other_formulas": [{"formula": "Y2Te3", "space_group": "Fddd", "share_of_atoms": 0.417, "formation_energy_eV_per_atom": -1.685, "structure_is_from": "the Materials Project"}, {"formula": "CaTe", "space_group": "Fm-3m", "share_of_atoms": 0.333, "formation_energy_eV_per_atom": -1.927, "structure_is_from": "the Materials Project"}, {"formula": "Ag2Te", "space_group": "P2_1/c", "share_of_atoms": 0.25, "formation_energy_eV_per_atom": -0.081, "structure_is_from": "the Materials Project"}], "energy_above_that_mixture_meV_per_atom": 6}, "structure": {"cell": {"a": 8.441, "b": 4.288, "c": 10.131, "beta": 103.37}, "sites": [["Ag", "2e", 0.0823, 0.25, 0.0829], ["Ca", "2e", 0.2095, 0.25, 0.7746], ["Y", "2e", 0.6811, 0.25, 0.6708], ["Te", "2e", 0.0704, 0.25, 0.356], ["Te", "2e", 0.5839, 0.25, 0.3526], ["Te", "2e", 0.7216, 0.25, 0.9793]], "relaxed_in": "r²SCAN+rVV10", "before_relaxation": {"source": "a calculated one from the Alexandria database", "space_group": "P2_1/m", "cell": {"a": 8.505, "b": 4.316, "c": 10.219, "beta": 103.17}, "sites": [["Ag", "2e", 0.0839, 0.25, 0.0859], ["Ca", "2e", 0.2059, 0.25, 0.7742], ["Y", "2e", 0.6798, 0.25, 0.6719], ["Te", "2e", 0.0725, 0.25, 0.3583], ["Te", "2e", 0.5853, 0.25, 0.3536], ["Te", "2e", 0.7223, 0.25, 0.9801]]}}, "notes_on_the_results": {"notes": ["Through its 4 Te, Ag shares edges with 2 Ag, 3 Ca and 2 Y, and corners with 2 Ag (Ag–Te–Ag 97°), 2 Ca and 1 Y. Through its 6 Te, Ca shares faces with 2 Ca, edges with 3 Ag and 2 Y, and corners with 2 Ag and 8 Y. Through its 6 Te, Y shares edges with 2 Ag, 2 Ca and 4 Y, and corners with 1 Ag and 8 Ca.", "No moments survive from a start with parallel spins.", "The band gap is indirect, from Γ to the zone-boundary point k = (0, 0, 0.5). The least direct gap lies at a point near k = (0.01, 0, 0.33). Here k is in the reciprocal axes of the conventional cell."]}, "run_times": {"relaxation_and_ground_state": ["The learned potential PET-MAD, first guess at the structure, which DFT may not use (12 atoms): 14 s on 4 vCPUs (AMD EPYC).", "r²SCAN+rVV10 single point, 2 runs (12 atoms): 15 s (36 k-points) and 23 s (30 k-points, spin-polarised) on 4 vCPUs (AMD EPYC).", "r²SCAN+rVV10 single point, 2 runs (12 atoms): 12 s (120 k-points) and 16 s (144 k-points) on 16 vCPUs (AMD EPYC).", "r²SCAN+rVV10 relaxation (12 atoms, 60 k-points, 6 steps): 15 s on 16 vCPUs (AMD EPYC).", "r²SCAN+rVV10 single point with band energies, 2 runs (12 atoms, 60 k-points): 10 s (bands at 30 k-points) and 20 s (bands at 120 k-points) on 16 vCPUs (AMD EPYC).", "r²SCAN+rVV10 single point with band energies (12 atoms, 60 k-points, bands at 10 k-points): 22 s on 4 vCPUs (AMD EPYC).", "r²SCAN+rVV10+SOC single point with band energies, 2 runs (12 atoms, 36 k-points): 20 s (with a search for the band edges over many further k-points) and 22 s (bands at 14 k-points) on 16 vCPUs (AMD EPYC).", "Together these used 36 vCPU-minutes."]}}